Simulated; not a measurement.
{"material": "amorphous SiO₂/largely crystalline HfO₂ with an oxide layer of 75% V and 25% Sr", "family": "dipole layers between amorphous silica and largely crystalline hafnia", "design": {"dopant": "V", "codopant": "Sr", "share": 25}, "added_cations_1e14_per_cm2": {"Sr": 1.81, "V": 5.44}, "method": "Learned potentials made this structure. NEP89 quenched the two films, and PET-MAD relaxed them, and then, with every mass set to 25 u, melted the middle of the stack at 5000 K, held it at 3200 K for 4.5 ps, cooled it to 1400 K in 9 ps and then to 100 K, and relaxed it. r²SCAN at 500 eV (PAW, Γ point, dipole correction) then relaxed it for up to 12 steps, towards 0.12 eV/Å. Atoms tagged 0 stayed where the potentials put them, and those tagged 2 moved as one body. The undoped stacks' and crystalline oxides' values were calculated beforehand in the DFT code, with the same PAW files. A threshold shift is the vacuum step of a blank, which is the same stack with a layer of HfO₂, less this stack's.", "check_against_measurements": "This method missed its check: for six elements, differences between mean shifts were 0.32 V off, where 0.25 was allowed and predicting no change gives 0.44. That supports a large change's direction, and not its size. The other quantities are unchecked. Measured with Sr alone, in other stacks: the most negative of five caps of unknown dose (Kirsch et al., Applied Physics Letters, 2008), whose shifts were 0.25 to 0.6 V in size (Sivasubramani et al., VLSI Symposium 2007). No measured shift was compared for V.", "limits": "There is no silicon channel, gate metal or fixed charge, and the layer was put at the interface by hand. The potentials have no explicit long-range electrostatics. PET-MAD's energies favour large dipoles more than r²SCAN's do, so it probably exaggerates differences between layers. The slab's free faces can set its gap. The melt's height is fixed by an assumed volume for each oxide, which the added thickness mostly repeats.", "note": "This is one small glass. Its step scatters from glass to glass by 0.6 to 1.2 V, depending on the layer, so only the mean of many is a prediction. A state's shares are as the DFT code divides it among the atoms, and another division would give other shares.", "zero_of_the_shifts": "The blank only adds HfO₂ to HfO₂, which should shift nothing, yet its vacuum step lies 0.26 ± 0.05 V from that of the stack with no layer, for an unknown cause. So the zero of these shifts is unsure by about that much, and those from the blank were mostly more negative than the measured ones.", "threshold_shift_of_all_cells_V": {"mean": -0.378, "standard_error": 0.071, "cells": 126, "mean_from_the_stack_with_no_layer": -0.111}, "r2SCAN": {"vacuum_step_hafnia_less_silica_eV": 0.951, "slab_gap_eV": 2.426, "highest_filled_state_shares": {"O": 0.95, "Si": 0.0, "Hf": 0.05, "V": 0.0, "Sr": 0.0}, "lowest_empty_state_shares": {"O": 0.27, "Si": 0.0, "Hf": 0.01, "V": 0.71, "Sr": 0.0}, "threshold_shift_V": -2.536, "largest_force_left_eV_per_angstrom": 0.081, "dopants": {"Sr": {"effective_coordination_number": 4.7, "oxygen_bond_angstrom": 2.465, "share_of_its_oxygens_on_Si": 0.18, "share_of_its_oxygens_on_Hf": 0.36}, "V": {"effective_coordination_number": 3.85, "oxygen_bond_angstrom": 1.724, "share_of_its_oxygens_on_Si": 0.0, "share_of_its_oxygens_on_Hf": 0.59}}, "Si_O_Si_bridges": 48, "oxygens_on_one_Si": 0, "O_O_bonds": 0}, "structure_from_the_learned_potentials": {"cell_angstrom": [10.5, 10.5, 30.0], "elements": "O O Si O O O O Si O O O Si O O O Si O Si Si O O O O O O O Si O Si Si O O O Si O O Si O Si O Si O O O O Si O O Si O Si O O O O Si O O Si O O Si Si O O Si Si O Si Si O O O Hf O Hf O Hf Hf Hf Hf Hf O O O O O Hf O O O O O O O Hf O Hf O Hf O Hf O O Hf O Hf O Hf O O O Hf O O O O Hf O O O O O Hf O Hf Hf O O O Hf O Hf O O O O Hf O Hf O O O O V O O Sr V V O Sr O O O V O O V O O V O O O O O O O", "tags": "0111011001111001111101001101100101010000011001100000110001111011000011011112221212222212111212112221222111221211112221221212112112111111222221211111111111111111111111111", "positions_angstrom": [[8.967, 6.445, 8.36], [1.064, 1.852, 12.447], [1.372, 3.395, 12.138], [5.067, 6.767, 9.923], [9.405, 0.626, 8.246], [8.685, 6.182, 12.635], [9.21, 4.872, 10.456], [9.169, 3.607, 6.491], [5.308, 5.463, 5.533], [5.537, 3.018, 13.061], [8.968, 9.525, 19.086], [7.696, 7.369, 12.091], [3.743, 7.873, 11.886], [7.286, 8.563, 8.124], [1.901, 3.538, 7.773], [0.813, 0.349, 11.996], [8.453, 10.472, 10.752], [2.023, 4.346, 9.167], [9.64, 10.328, 9.621], [2.894, 9.467, 9.9], [4.008, 9.13, 7.613], [3.602, 4.735, 9.323], [6.119, 5.39, 7.965], [0.86, 5.498, 9.034], [4.548, 10.484, 11.621], [7.588, 1.013, 13.033], [3.455, 10.267, 8.608], [8.044, 3.521, 12.288], [3.337, 9.385, 11.455], [6.698, 5.622, 6.413], [3.082, 10.198, 5.451], [0.468, 0.316, 10.41], [2.336, 0.606, 7.785], [8.462, 10.301, 12.372], [7.866, 4.524, 6.066], [2.039, 9.839, 12.334], [9.377, 0.523, 6.62], [7.292, 7.122, 6.058], [1.704, 3.716, 6.171], [3.676, 7.601, 5.318], [1.979, 0.696, 6.19], [2.087, 4.15, 19.396], [6.158, 7.043, 12.39], [3.804, 6.419, 7.497], [4.608, 0.813, 9.131], [4.213, 3.632, 12.23], [6.414, 1.821, 10.909], [8.884, 2.026, 6.167], [8.414, 7.812, 9.035], [9.402, 3.874, 8.076], [4.685, 5.792, 8.688], [0.396, 0.261, 6.042], [1.585, 3.576, 10.534], [2.76, 3.703, 12.965], [2.661, 4.949, 5.608], [9.754, 5.168, 8.981], [0.123, 4.007, 5.809], [0.106, 4.311, 12.619], [6.929, 2.365, 12.362], [4.497, 5.185, 11.917], [7.833, 7.516, 10.501], [7.172, 8.71, 6.49], [9.13, 4.708, 12.046], [4.006, 2.559, 11.03], [8.358, 9.813, 6.121], [4.127, 9.036, 5.996], [3.829, 6.07, 5.914], [2.122, 2.226, 5.614], [4.838, 6.717, 11.528], [4.912, 1.265, 10.649], [5.762, 9.239, 5.824], [9.72, 8.761, 9.228], [9.022, 4.149, 19.157], [7.199, 3.176, 19.257], [1.84, 9.328, 19.106], [3.777, 9.328, 23.148], [0.275, 5.446, 24.628], [2.024, 1.491, 24.251], [5.5, 0.182, 17.177], [7.272, 4.084, 23.158], [5.378, 5.775, 20.556], [2.025, 6.743, 24.256], [9.015, 5.494, 22.676], [7.277, 7.891, 24.682], [9.013, 0.243, 22.665], [0.275, 7.889, 24.678], [5.876, 9.658, 18.938], [0.274, 4.08, 23.153], [7.272, 9.587, 21.067], [0.229, 9.579, 21.016], [7.366, 1.58, 20.495], [5.528, 8.213, 22.867], [5.473, 4.297, 19.124], [2.024, 5.493, 22.672], [3.68, 6.77, 20.39], [0.113, 8.232, 19.311], [7.272, 2.638, 24.68], [7.274, 9.33, 23.148], [9.021, 2.967, 22.864], [9.008, 5.65, 20.579], [9.024, 8.213, 22.864], [0.274, 9.328, 23.149], [7.269, 0.196, 24.622], [7.152, 6.856, 20.894], [7.325, 8.261, 19.487], [0.28, 1.566, 20.586], [9.02, 1.493, 24.25], [5.523, 2.967, 22.866], [2.116, 0.279, 20.471], [5.526, 5.495, 22.674], [3.826, 9.668, 21.038], [9.291, 5.721, 16.415], [0.354, 3.105, 19.261], [7.296, 0.838, 16.537], [3.776, 0.194, 24.621], [2.026, 2.964, 22.861], [0.275, 2.637, 24.673], [9.081, 0.437, 20.532], [5.522, 0.244, 22.662], [3.775, 7.888, 24.678], [7.268, 4.322, 20.981], [2.025, 8.214, 22.864], [7.241, 3.696, 17.184], [5.526, 6.742, 24.261], [0.61, 8.415, 17.233], [3.793, 3.096, 19.367], [5.523, 1.489, 24.251], [9.256, 1.677, 18.389], [5.479, 1.709, 18.721], [0.267, 0.196, 24.621], [5.467, 0.37, 20.535], [2.079, 1.678, 18.744], [1.984, 5.775, 20.565], [8.892, 7.014, 19.039], [0.262, 6.902, 20.881], [0.197, 4.326, 21.011], [7.272, 5.447, 24.638], [9.024, 6.744, 24.26], [3.772, 2.636, 24.68], [3.775, 4.08, 23.155], [2.022, 0.241, 22.668], [3.784, 1.601, 20.7], [3.775, 5.446, 24.63], [3.869, 4.323, 21.091], [8.395, 4.229, 16.036], [0.593, 3.931, 17.283], [3.443, 3.262, 17.28], [0.174, 8.415, 14.9], [2.894, 1.628, 16.906], [8.95, 1.252, 16.673], [3.436, 10.382, 17.544], [5.209, 3.716, 15.715], [5.702, 8.762, 16.4], [1.361, 6.092, 15.752], [4.477, 1.39, 15.927], [2.328, 8.92, 17.197], [9.226, 2.691, 15.651], [5.204, 6.112, 16.021], [5.086, 7.324, 17.094], [9.768, 0.007, 16.037], [1.019, 6.315, 18.607], [0.508, 5.591, 17.047], [8.038, 8.789, 12.827], [1.703, 1.594, 15.87], [7.463, 4.544, 14.759], [3.382, 7.541, 17.482], [10.033, 10.304, 12.863], [2.338, 9.154, 15.569], [5.934, 6.938, 18.592]]}, "structure_after_r2SCAN": {"cell_angstrom": [10.5, 10.5, 30.0], "elements": "O O Si O O O O Si O O O Si O O O Si O Si Si O O O O O O O Si O Si Si O O O Si O O Si O Si O Si O O O O Si O O Si O Si O O O O Si O O Si O O Si Si O O Si Si O Si Si O O O Hf O Hf O Hf Hf Hf Hf Hf O O O O O Hf O O O O O O O Hf O Hf O Hf O Hf O O Hf O Hf O Hf O O O Hf O O O O Hf O O O O O Hf O Hf Hf O O O Hf O Hf O O O O Hf O Hf O O O O V O O Sr V V O Sr O O O V O O V O O V O O O O O O O", "tags": "0111011001111001111101001101100101010000011001100000110001111011000011011112221212222212111212112221222111221211112221221212112112111111222221211111111111111111111111111", "positions_angstrom": [[8.967, 6.445, 8.36], [1.028, 1.856, 12.436], [1.358, 3.394, 12.148], [5.052, 6.765, 9.92], [9.405, 0.626, 8.246], [8.69, 6.198, 12.605], [9.205, 4.865, 10.447], [9.169, 3.607, 6.491], [5.308, 5.463, 5.533], [5.534, 3.035, 13.054], [8.895, 9.644, 19.065], [7.679, 7.37, 12.08], [3.739, 7.876, 11.878], [7.286, 8.563, 8.124], [1.901, 3.538, 7.773], [0.802, 0.347, 12.002], [8.437, 10.484, 10.732], [2.021, 4.342, 9.175], [9.639, 10.331, 9.627], [2.906, 9.46, 9.893], [4.008, 9.13, 7.613], [3.603, 4.726, 9.301], [6.119, 5.39, 7.965], [0.86, 5.498, 9.034], [4.574, 10.468, 11.604], [7.573, 1.022, 13.018], [3.455, 10.267, 8.608], [8.036, 3.528, 12.264], [3.344, 9.391, 11.456], [6.698, 5.622, 6.413], [3.082, 10.198, 5.451], [0.466, 0.318, 10.406], [2.336, 0.606, 7.785], [8.442, 10.31, 12.356], [7.866, 4.524, 6.066], [2.051, 9.87, 12.309], [9.377, 0.523, 6.62], [7.292, 7.122, 6.058], [1.704, 3.716, 6.171], [3.676, 7.601, 5.318], [1.979, 0.696, 6.19], [2.001, 4.243, 19.363], [6.15, 7.009, 12.374], [3.804, 6.419, 7.497], [4.608, 0.813, 9.131], [4.198, 3.622, 12.242], [6.408, 1.843, 10.9], [8.884, 2.026, 6.167], [8.414, 7.812, 9.035], [9.402, 3.874, 8.076], [4.685, 5.792, 8.688], [0.396, 0.261, 6.042], [1.587, 3.579, 10.538], [2.743, 3.7, 12.966], [2.661, 4.949, 5.608], [9.754, 5.168, 8.981], [0.123, 4.007, 5.809], [0.096, 4.319, 12.606], [6.917, 2.381, 12.362], [4.456, 5.176, 11.892], [7.811, 7.518, 10.487], [7.172, 8.71, 6.49], [9.121, 4.714, 12.043], [3.99, 2.54, 11.045], [8.358, 9.813, 6.121], [4.127, 9.036, 5.996], [3.829, 6.07, 5.914], [2.122, 2.226, 5.614], [4.818, 6.706, 11.531], [4.915, 1.264, 10.654], [5.762, 9.239, 5.824], [9.715, 8.764, 9.224], [8.946, 4.259, 19.146], [7.12, 3.319, 19.234], [1.724, 9.52, 19.0], [3.693, 9.437, 23.118], [0.192, 5.556, 24.598], [1.94, 1.601, 24.222], [5.424, 0.349, 17.142], [7.189, 4.193, 23.128], [5.294, 5.888, 20.532], [1.942, 6.853, 24.226], [8.931, 5.604, 22.647], [7.193, 8.001, 24.653], [8.929, 0.353, 22.635], [0.191, 7.999, 24.649], [5.799, 9.794, 18.884], [0.191, 4.19, 23.124], [7.176, 9.701, 21.025], [0.17, 9.688, 20.984], [7.324, 1.695, 20.396], [5.444, 8.323, 22.838], [5.4, 4.437, 19.06], [1.94, 5.602, 22.643], [3.607, 6.88, 20.337], [0.041, 8.346, 19.3], [7.189, 2.748, 24.651], [7.191, 9.439, 23.118], [8.938, 3.077, 22.835], [8.938, 5.768, 20.559], [8.94, 8.323, 22.834], [0.19, 9.438, 23.12], [7.186, 0.306, 24.593], [7.059, 6.972, 20.829], [7.247, 8.382, 19.438], [0.201, 1.677, 20.534], [8.937, 1.603, 24.221], [5.439, 3.077, 22.837], [2.034, 0.403, 20.433], [5.442, 5.605, 22.645], [3.74, 9.782, 20.974], [9.263, 5.931, 16.316], [0.272, 3.216, 19.226], [7.232, 1.011, 16.515], [3.692, 0.303, 24.591], [1.943, 3.074, 22.832], [0.191, 2.746, 24.644], [9.008, 0.53, 20.532], [5.438, 0.354, 22.633], [3.692, 7.998, 24.649], [7.171, 4.433, 20.949], [1.941, 8.324, 22.834], [7.261, 3.872, 17.158], [5.443, 6.852, 24.231], [0.49, 8.449, 17.237], [3.719, 3.218, 19.329], [5.439, 1.599, 24.221], [9.28, 1.795, 18.262], [5.378, 1.844, 18.681], [0.183, 0.306, 24.591], [5.373, 0.471, 20.505], [2.021, 1.802, 18.662], [1.918, 5.865, 20.547], [8.832, 7.128, 19.013], [0.194, 7.008, 20.855], [0.122, 4.436, 20.978], [7.188, 5.556, 24.609], [8.94, 6.854, 24.23], [3.688, 2.746, 24.651], [3.691, 4.19, 23.125], [1.938, 0.351, 22.638], [3.694, 1.719, 20.659], [3.691, 5.556, 24.6], [3.792, 4.44, 21.048], [8.411, 4.384, 15.995], [0.466, 4.086, 17.245], [3.366, 3.441, 17.243], [-0.125, 8.385, 15.023], [2.827, 1.809, 16.843], [8.906, 1.391, 16.589], [3.346, 10.515, 17.394], [5.202, 3.915, 15.795], [5.672, 8.953, 16.306], [1.35, 6.196, 15.735], [4.441, 1.597, 15.889], [2.196, 9.073, 17.114], [9.192, 2.829, 15.564], [5.153, 6.323, 15.892], [5.03, 7.521, 16.989], [9.684, 0.11, 15.955], [1.0, 6.421, 18.6], [0.472, 5.751, 17.036], [7.992, 8.803, 12.797], [1.663, 1.823, 15.771], [7.455, 4.677, 14.723], [3.314, 7.748, 17.352], [10.01, 10.292, 12.832], [2.055, 9.289, 15.489], [5.865, 7.098, 18.471]]}, "run_times": ["melt and quench of 2 cells with the learned potential PET-MAD, 64 runs (169 atoms): 2,301 to 7,429 s each on 4 vCPUs (AMD EPYC, Intel Xeon).", "r²SCAN relaxation, 128 runs (169 atoms): 111 to 795 s each on 16 vCPUs (AMD EPYC, Intel Xeon).", "HSE06 single point, 4 runs (169 atoms): 723 to 1,147 s each on 16 vCPUs (AMD EPYC, Intel Xeon)."]}